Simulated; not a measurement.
{"formula": "TbCrB4", "space_group": "Pbam", "property": "plasma frequency and Fermi velocity", "method": {"name": "r²SCAN", "program": "Our DFT code and BoltzTraP2 26.3.1", "known_error": "In our tests on 28 metals, its plasma frequencies missed the measured ones by 13% in the median and were mostly too high, most of all in the magnets Fe and FeSn, at 1.7 and 2.6 times the measured."}, "notes": ["BoltzTraP2 interpolated the bands from 402 irreducible k-points. The sums over the Fermi surface are at 300 K, without spin–orbit coupling. The plasma frequency is Drude's, unscreened. All electrons are taken to have one mean free path λ, which isn't calculated. Correlations that make electrons heavier are left out.", "These are the figures of the magnetic order that is given, and can change much with that order.", "The remaining notes are on the crystal's structure and ground state.", "Tb is calculated as trivalent, with its 4f electrons held in the core, so their moment and levels are left out. Its PAW file is pslibrary's, regenerated with an added f projector that was set by agreement with VASP.", "r²SCAN can give a metal moments that are too large, or that the real one lacks, and can choose the wrong order."], "caution": "Some of these results are doubtful; see the notes after them.", "structure": {"cell": {"a": 5.951, "b": 11.508, "c": 3.468}, "sites": [["Tb", "4g", 0.1237, 0.1513, 0], ["Cr", "4g", 0.126, 0.4173, 0], ["B", "4h", 0.0252, 0.6907, 0.5], ["B", "4h", 0.1129, 0.5463, 0.5], ["B", "4h", 0.138, 0.9677, 0.5], ["B", "4h", 0.2184, 0.8156, 0.5]], "relaxed_in": "r²SCAN", "starting_structure": "a calculated one from the Materials Project"}, "values": {"plasma_frequency_eV": 0.83, "rms_fermi_velocity_1e5_m_per_s": 2.54, "resistivity_times_mean_free_path_1e-16_ohm_m2": 189, "lowest_plasma_frequency_eV": 0.69, "highest_plasma_frequency_eV": 0.93, "resistivity_times_mean_free_path_along_best_axis_1e-16_ohm_m2": 158, "resistivity_times_mean_free_path_along_worst_axis_1e-16_ohm_m2": 260}, "ground_state": {"method": "r²SCAN", "program": "our DFT code", "energy_above_hull_meV_per_atom": 0, "magnetic_order_without_4f_moments": "antiferromagnetic"}, "notes_on_the_results": {"notes": ["The plasma frequency is 0.93 eV along c, 0.85 along b and 0.69 along a, with a root mean square of 0.83. On their own k-mesh, these sums have 0.040 states per eV and atom at the Fermi level.", "The resistivity times λ is 158 × 10⁻¹⁶ Ω m² along c, 174 along b and 260 along a, with a harmonic mean of 189.", "In this method it has few carriers, whose number rests on a slight overlap of the bands, so these figures are only rough."]}, "run_times": {"this_property": ["Our DFT code, r²SCAN single point with band energies, 5 runs (24 atoms, 360 k-points, spin-polarised): from 52 s (bands at 66 k-points) to 1.7 min (bands at 402 k-points) on 16 vCPUs (AMD EPYC), summing to 6.8 min.", "BoltzTraP2, band interpolation and Boltzmann transport, 3 runs (24 atoms, 8 bands): from 2 s (161 irreducible k-points) to 4 s (402 irreducible k-points) on 4 vCPUs (AMD EPYC), summing to 9 s.", "Together these used 1.8 vCPU-hours."]}}